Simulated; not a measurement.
{"formula": "ZnCr2O4", "space_group": "Fd-3m", "property": "relaxed structure and ground state", "method": {"name": "rev-vdW-DF2", "program": "VASP 6.6.1", "in_general": "The crystal is relaxed with density functional theory in VASP, a plane-wave PAW code, using rev-vdW-DF2, a nonlocal van der Waals functional, with spin. DFT starts from a learned potential's guess (PET-MAD or PET-OMat) where that lies near the starting structure, and from the starting structure too where the guess goes far. A few collinear magnetic orders are tried wherever a moment survives, and the relaxation keeps the starting symmetry unless such an order lowers it. All this is at 0 K, for perfectly ordered crystals, without zero-point energy, spin–orbit coupling or a Hubbard U. VASP gives the energies, forces and stresses, and our own optimiser moves the atoms and the cell, with the stress corrected for the finite cutoff.", "caveats": ["This functional's exchange is a GGA's, which makes a magnetic insulator's gap far too narrow, or closes it. In our test rev-vdW-DF2 gave NiCl₂ 1.0 eV, where HSE06 gave 4.2."]}, "notes": ["This functional's exchange is a GGA's, which makes a magnetic insulator's gap far too narrow, or closes it. In our test rev-vdW-DF2 gave NiCl₂ 1.0 eV, where HSE06 gave 4.2."], "structure": {"origin_choice": 2, "cell": {"a": 8.329}, "sites": [["Zn", "8a", 0.125, 0.125, 0.125], ["Cr", "16d", 0.5, 0.5, 0.5], ["O", "32e", 0.2613, 0.2613, 0.2613]], "relaxed_in": "rev-vdW-DF2", "starting_structure": "a measured one from the Crystallography Open Database", "before_relaxation": {"space_group": "Fd-3m", "origin_choice": 2, "cell": {"a": 8.329}, "sites": [["Zn", "8a", 0.125, 0.125, 0.125], ["Cr", "16d", 0.5, 0.5, 0.5], ["O", "32e", 0.2666, 0.2666, 0.2666]]}}, "values": {"volume_Å3_per_atom": 10.32, "density_g_per_cm3": 5.36, "formation_energy_eV_per_atom": -2.01, "band_gap_eV": 1.59, "least_direct_gap_eV": 1.59, "magnetic_order": "antiferromagnetic", "net_spin_moment_μB_per_formula_unit": 0.0, "largest_atomic_spin_moment_μB": 2.32}, "measured": ["Measured at 298 K: a = 8.329 Å (Levy, American Mineralogist, 2005; COD 9003703). The relaxed volume is the same. In the measured cell, the relaxed fractional coordinates put every atom within 0.08 Å of its measured place."], "notes_on_the_results": {"notes": ["Relaxed ZnCr₂O₄: space group Fd-3m, 14 atoms in the primitive cell, 10.32 Å³ per atom, 5.36 g/cm³", "Neighbours: Zn has 4 O at 1.97 Å [ZnO₄ tetrahedron]. Cr has 6 O at 1.99 Å [CrO₆ octahedron, angles 84 to 96°]. O has 1 Zn at 1.97 Å and 3 Cr at 1.99 Å. The shortest Cr–Cr distance is 2.94 Å, Zn–Cr 3.45 Å and Zn–Zn 3.61 Å.", "Formation energy: −2.010 eV per atom, from hcp Zn (space group P6_3/mmc), antiferromagnetic bcc Cr (space group Im-3m) and O₂ molecules.", "Magnetism: antiferromagnetic, with no net moment. Spins are opposed in 2/3 of the Cr–Cr pairs at 2.94 Å. The spins form (210) layers 0.9 Å apart, two up and two down. The moments within atomic spheres, whose radii are about 0.4 of each atom's shortest bond and so grow with it, are Cr ±2.32 μB.", "This is the lowest state found from six collinear starts. On the structure relaxed from parallel spins, rougher runs with fewer k-points give the states these energies in meV per Cr, by the share of Cr–Cr pairs that are opposed: this order (2/3 at 2.96 Å and 1/3 at 5.12 Å), −61; 2/3 at 2.96 Å and 2/3 at 5.12 Å, −57; half at 2.96 Å and half at 5.12 Å, −44; 1/3 at 2.96 Å and 2/3 at 5.12 Å, −33; parallel, 0. With each relaxed and with the full k-points, this state lies 70 meV per Cr below parallel spins. The list leaves out the state without moments, which lies at +1194.", "This order strains the crystal by up to 0.5% and shifts atoms by up to 0.02 Å, which is averaged out in the structure above.", "Band gap (rev-vdW-DF2): 1.59 eV, direct. That is in the zone of the magnetic cell, which is twice as large as the crystal's primitive cell and folds its bands."]}, "run_times": {"this_calculation": ["VASP, rev-vdW-DF2 single point, 7 runs (14 atoms): from 21 s (3×3×3 k-mesh, light settings) to 77 s (5×5×5 k-mesh, spin-polarised) on 16 vCPUs, summing to 5.5 min.", "VASP, rev-vdW-DF2 single point, 4 runs (28 atoms, spin-polarised): from 3.3 min to 5.7 min (both of those: 32 k-points, light settings) on 32 vCPUs, summing to 17 min.", "The learned potential PET-OMat, finite-difference Hessian to precondition DFT's relaxation, 3 runs: from 10 s (14 atoms) to 13 s (28 atoms) on 4 vCPUs (AMD EPYC), summing to 34 s.", "VASP, rev-vdW-DF2 relaxation (14 atoms, 3×3×3 k-mesh, spin-polarised, 3 steps): 2.5 min on 16 vCPUs (AMD EPYC).", "VASP, rev-vdW-DF2 relaxation, 2 runs (28 atoms, 3×3×3 k-mesh, spin-polarised, 4 steps): 5.7 to 5.8 min each on 32 vCPUs (Intel Xeon).", "VASP, rev-vdW-DF2 single point with band energies (28 atoms, 64 k-points, bands at 106 k-points, spin-polarised): 28 min on 32 vCPUs (AMD EPYC).", "Together these used 32 vCPU-hours."]}}